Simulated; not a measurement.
{"material": "amorphous SiO₂/largely crystalline HfO₂ with an oxide layer of 50% Nd and 50% W", "family": "dipole layers between amorphous silica and largely crystalline hafnia", "design": {"dopant": "W", "codopant": "Nd", "share": 50}, "added_cations_1e14_per_cm2": {"Nd": 3.63, "W": 3.63}, "method": "Learned potentials made this structure. NEP89 quenched the two films, and PET-MAD relaxed them, and then, with every mass set to 25 u, melted the middle of the stack at 5000 K, held it at 3200 K for 4.5 ps, cooled it to 1400 K in 9 ps and then to 100 K, and relaxed it. r²SCAN in our DFT code at 500 eV (PAW, Γ point, dipole correction) then relaxed it for up to 12 steps, towards 0.12 eV/Å. Atoms tagged 0 stayed where the potentials put them, and those tagged 2 moved as one body. The undoped stacks' and crystalline oxides' values were calculated beforehand in our DFT code, with the same PAW files. A threshold shift is the vacuum step of a blank, which is the same stack with a layer of HfO₂, less this stack's. The learned potential is poor for open 4f shells, so it melted La in place of Nd, and only the DFT relaxation tells the two apart. There Nd is trivalent, with its 4f electrons held in the core, so their levels are left out of the gap.", "check_against_measurements": "This method missed its check: for six elements, differences between mean shifts were 0.32 V off, where 0.25 was allowed and predicting no change gives 0.44. That supports a large change's direction, and not its size. The other quantities are unchecked. No measured shift was compared for Nd. No measured shift was compared for W.", "limits": "There is no silicon channel, gate metal or fixed charge, and the layer was put at the interface by hand. The potentials have no explicit long-range electrostatics. PET-MAD's energies favour large dipoles more than r²SCAN's do, so it probably exaggerates differences between layers. The slab's free faces can set its gap. The melt's height is fixed by an assumed volume for each oxide, which the added thickness mostly repeats.", "note": "This is one small glass. Its step scatters from glass to glass by 0.6 to 1.2 V, depending on the layer, so only the mean of many is a prediction. A state's shares are as our DFT code divides it among the atoms, and another division would give other shares.", "caution": "Some of these results are doubtful; see the notes after them.", "zero_of_the_shifts": "The blank only adds HfO₂ to HfO₂, which should shift nothing, yet its vacuum step lies 0.26 ± 0.05 V from that of the stack with no layer, for an unknown cause. So the zero of these shifts is unsure by about that much, and those from the blank were mostly more negative than the measured ones.", "threshold_shift_of_all_cells_V": {"mean": -0.322, "standard_error": 0.081, "cells": 128, "mean_from_the_stack_with_no_layer": -0.058}, "r2SCAN": {"vacuum_step_hafnia_less_silica_eV": -1.191, "slab_gap_eV": 2.569, "highest_filled_state_shares": {"O": 0.96, "Si": 0.0, "Hf": 0.03, "W": 0.0, "Nd": 0.01}, "lowest_empty_state_shares": {"O": 0.38, "Si": 0.0, "Hf": 0.05, "W": 0.57, "Nd": 0.0}, "threshold_shift_V": -0.358, "largest_force_left_eV_per_angstrom": 0.282, "dopants": {"Nd": {"effective_coordination_number": 4.71, "oxygen_bond_angstrom": 2.372, "share_of_its_oxygens_on_Si": 0.39, "share_of_its_oxygens_on_Hf": 0.39}, "W": {"effective_coordination_number": 4.53, "oxygen_bond_angstrom": 1.831, "share_of_its_oxygens_on_Si": 0.11, "share_of_its_oxygens_on_Hf": 0.56}}, "Si_O_Si_bridges": 44, "oxygens_on_one_Si": 8, "O_O_bonds": 0}, "structure_from_the_learned_potentials": {"cell_angstrom": [10.5, 10.5, 30.0], "elements": "O O Si O O O O O O O Si O O O Si Si O O Si Si O O Si Si O O Si O Si Si O Si Si Si Si Si O Si Si O Si O Si O O O O O Si O O O O O O Si O O O O O O O Si O O Si O O O O O Hf O O Hf O O O O O Hf Hf Hf O Hf O O O O Hf O O O Hf O O Hf Hf O O O O O O O Hf O O O Hf Hf Hf O O O O O O O O Hf O O O Hf Hf Hf O Hf O Hf O O Hf O O O O Hf Hf Hf O O W O O W O O O O O O O O Nd O O O W O O O O Nd Nd Nd O W", "tags": "01011101001011010000100101111100011100000000010100001111011111011111100021121221221111222221221111221121121221112112212122112112122221121122122111111111111111111111111111", "positions_angstrom": [[8.918, 8.432, 8.26], [0.99, 8.24, 11.745], [9.775, 1.052, 7.026], [6.796, 9.36, 9.66], [9.259, 9.478, 10.635], [5.747, 0.799, 11.126], [4.837, 8.443, 7.858], [8.246, 2.262, 14.574], [6.283, 1.078, 8.474], [0.777, 1.049, 6.439], [5.85, 8.761, 13.938], [5.702, 6.305, 5.429], [0.779, 0.387, 11.023], [4.714, 6.502, 9.792], [7.134, 6.383, 6.302], [0.072, 9.527, 11.6], [3.78, 4.45, 5.175], [2.109, 9.531, 5.314], [1.842, 8.138, 6.155], [5.511, 2.351, 7.828], [4.826, 9.647, 13.016], [2.535, 3.349, 7.128], [4.111, 5.93, 5.825], [8.879, 3.779, 10.403], [6.579, 3.515, 7.605], [7.3, 8.918, 13.207], [0.339, 1.483, 9.905], [4.927, 4.29, 11.134], [8.818, 8.567, 13.621], [8.257, 8.675, 9.689], [4.159, 5.885, 7.449], [8.142, 3.76, 7.327], [2.794, 3.078, 8.697], [6.357, 4.32, 11.836], [3.811, 5.317, 10.513], [6.713, 2.678, 14.407], [8.94, 2.442, 6.727], [2.239, 0.499, 6.012], [9.228, 8.556, 6.669], [8.087, 7.658, 5.9], [5.133, 6.892, 8.292], [8.111, 5.044, 6.302], [3.501, 2.99, 5.864], [4.367, 2.756, 8.897], [4.866, 2.257, 6.354], [9.916, 2.592, 10.623], [2.849, 6.98, 5.506], [9.404, 5.109, 11.242], [3.508, 9.333, 8.187], [3.264, 0.193, 7.293], [6.653, 6.576, 7.844], [2.259, 8.384, 7.724], [8.133, 7.211, 10.328], [3.036, 5.995, 11.726], [6.229, 3.871, 13.377], [5.012, 0.701, 12.569], [0.204, 7.961, 6.212], [2.758, 4.487, 9.569], [7.43, 3.41, 11.037], [6.952, 5.812, 12.034], [5.442, 7.291, 14.296], [0.111, 4.09, 16.074], [8.663, 4.085, 8.838], [5.718, 0.067, 9.677], [4.143, 10.04, 9.54], [9.155, 7.117, 12.872], [8.402, 6.35, 11.628], [1.724, 2.063, 9.304], [3.631, 1.184, 15.158], [9.102, 10.183, 6.417], [2.8, 1.732, 5.081], [9.939, 0.973, 8.646], [10.273, 7.948, 24.492], [4.99, 5.146, 21.206], [8.842, 1.919, 17.387], [6.773, 2.7, 24.494], [2.854, 7.591, 19.072], [1.526, 3.993, 24.866], [3.273, 1.225, 23.105], [1.525, 6.039, 17.637], [10.271, 9.199, 22.908], [3.273, 2.699, 24.492], [5.117, 1.138, 19.662], [10.166, 8.929, 20.775], [1.603, 2.639, 21.079], [10.318, 3.728, 20.834], [8.523, 1.554, 24.919], [3.273, 6.476, 23.107], [6.774, 6.475, 23.106], [8.522, 9.243, 24.866], [8.523, 5.362, 23.394], [10.464, 7.389, 19.125], [10.274, 6.477, 23.103], [1.522, 1.552, 24.917], [2.571, 7.539, 16.69], [2.909, 4.046, 16.638], [4.97, 10.299, 21.276], [1.554, 1.159, 19.652], [3.273, 7.949, 24.494], [5.023, 1.553, 24.918], [3.236, 10.371, 19.332], [8.692, 9.757, 17.537], [10.272, 1.226, 23.106], [1.079, 1.638, 14.414], [1.368, 3.357, 12.242], [5.024, 6.803, 24.918], [4.779, 6.226, 19.153], [6.772, 9.198, 22.91], [10.272, 3.95, 22.912], [5.201, 1.109, 17.522], [6.856, 8.986, 20.828], [8.56, 0.758, 18.997], [6.774, 7.948, 24.493], [4.453, 6.536, 17.216], [5.911, 1.41, 13.727], [5.019, 3.993, 24.867], [8.52, 3.995, 24.868], [0.845, 8.485, 16.608], [6.773, 1.226, 23.107], [8.555, 10.357, 21.219], [8.525, 6.802, 24.919], [5.023, 0.112, 23.394], [8.442, 7.869, 20.655], [5.107, 2.581, 21.14], [3.273, 3.949, 22.908], [3.378, 3.644, 20.834], [6.666, 3.915, 20.714], [1.522, 0.113, 23.391], [3.078, 5.115, 19.429], [5.023, 5.363, 23.394], [5.022, 9.243, 24.867], [8.522, 0.114, 23.393], [6.773, 3.948, 22.911], [5.144, 7.869, 20.301], [3.254, 9.007, 20.73], [1.521, 9.243, 24.864], [1.36, 5.275, 21.224], [8.52, 4.655, 21.165], [3.273, 9.197, 22.909], [10.273, 2.699, 24.494], [9.5, 7.999, 17.12], [1.522, 5.363, 23.394], [1.522, 6.802, 24.919], [1.171, 2.299, 17.91], [2.295, 2.451, 13.385], [0.001, 10.234, 19.285], [3.545, 9.368, 16.73], [1.428, 6.386, 19.618], [5.951, 9.696, 15.346], [6.364, 5.0, 18.987], [6.224, 3.414, 15.785], [1.586, 10.323, 21.301], [2.572, 6.696, 14.934], [9.857, 2.071, 19.981], [8.624, 6.238, 17.03], [3.115, 3.84, 14.096], [8.004, 4.112, 17.248], [3.409, 2.298, 19.347], [9.033, 8.551, 15.187], [1.482, 7.758, 21.024], [1.313, 4.026, 17.334], [7.029, 2.313, 19.503], [0.363, 4.65, 19.075], [3.541, 1.41, 12.435], [9.84, 9.745, 13.094], [1.324, 6.259, 12.942], [4.655, 5.307, 15.145], [9.639, 0.768, 15.596], [6.702, 10.244, 19.305], [4.602, 0.158, 16.161]]}, "structure_after_r2SCAN": {"cell_angstrom": [10.5, 10.5, 30.0], "elements": "O O Si O O O O O O O Si O O O Si Si O O Si Si O O Si Si O O Si O Si Si O Si Si Si Si Si O Si Si O Si O Si O O O O O Si O O O O O O Si O O O O O O O Si O O Si O O O O O Hf O O Hf O O O O O Hf Hf Hf O Hf O O O O Hf O O O Hf O O Hf Hf O O O O O O O Hf O O O Hf Hf Hf O O O O O O O O Hf O O O Hf Hf Hf O Hf O Hf O O Hf O O O O Hf Hf Hf O O W O O W O O O O O O O O Nd O O O W O O O O Nd Nd Nd O W", "tags": "01011101001011010000100101111100011100000000010100001111011111011111100021121221221111222221221111221121121221112112212122112112122221121122122111111111111111111111111111", "positions_angstrom": [[8.918, 8.432, 8.26], [0.864, 8.215, 11.627], [9.775, 1.052, 7.026], [6.743, 9.374, 9.663], [9.186, 9.543, 10.578], [5.594, 0.835, 11.135], [4.837, 8.443, 7.858], [7.812, 1.99, 14.562], [6.283, 1.078, 8.474], [0.777, 1.049, 6.439], [5.649, 8.579, 13.754], [5.702, 6.305, 5.429], [0.714, 0.401, 11.056], [4.671, 6.525, 9.789], [7.134, 6.383, 6.302], [-0.029, 9.526, 11.57], [3.78, 4.45, 5.175], [2.109, 9.531, 5.314], [1.842, 8.138, 6.155], [5.511, 2.351, 7.828], [4.681, 9.489, 12.799], [2.535, 3.349, 7.128], [4.111, 5.93, 5.825], [8.924, 3.787, 10.395], [6.579, 3.515, 7.605], [7.155, 8.779, 13.147], [0.354, 1.476, 9.893], [5.011, 4.237, 10.964], [8.693, 8.541, 13.588], [8.203, 8.689, 9.671], [4.159, 5.885, 7.449], [8.142, 3.76, 7.327], [2.794, 3.078, 8.697], [6.368, 4.224, 11.793], [3.842, 5.287, 10.519], [6.33, 2.528, 14.378], [8.94, 2.442, 6.727], [2.239, 0.499, 6.012], [9.228, 8.556, 6.669], [8.087, 7.658, 5.9], [5.133, 6.892, 8.292], [8.111, 5.044, 6.302], [3.501, 2.99, 5.864], [4.367, 2.756, 8.897], [4.866, 2.257, 6.354], [10.032, 2.668, 10.599], [2.849, 6.98, 5.506], [9.429, 5.156, 11.192], [3.508, 9.333, 8.187], [3.264, 0.193, 7.293], [6.653, 6.576, 7.844], [2.259, 8.384, 7.724], [8.064, 7.238, 10.344], [3.139, 5.852, 11.83], [6.064, 3.738, 13.29], [4.712, 0.588, 12.495], [0.204, 7.961, 6.212], [2.748, 4.486, 9.576], [7.518, 3.344, 11.067], [6.966, 5.706, 12.034], [5.196, 7.098, 14.036], [-0.655, 3.529, 16.093], [8.663, 4.085, 8.838], [5.672, 0.09, 9.69], [4.106, 10.038, 9.54], [9.104, 7.085, 12.868], [8.363, 6.343, 11.613], [1.753, 2.025, 9.297], [3.098, 0.355, 15.016], [9.102, 10.183, 6.417], [2.8, 1.732, 5.081], [9.939, 0.973, 8.646], [9.594, 7.328, 24.425], [4.314, 4.553, 21.127], [8.116, 1.78, 17.514], [6.093, 2.08, 24.427], [2.255, 6.956, 19.009], [0.846, 3.373, 24.799], [2.594, 0.604, 23.037], [0.908, 5.443, 17.557], [9.592, 8.579, 22.841], [2.594, 2.078, 24.425], [4.426, 0.562, 19.586], [9.486, 8.336, 20.705], [0.922, 2.025, 21.031], [9.658, 3.118, 20.774], [7.844, 0.934, 24.851], [2.594, 5.855, 23.039], [6.095, 5.854, 23.039], [7.842, 8.623, 24.799], [7.844, 4.742, 23.326], [9.83, 6.784, 19.062], [9.595, 5.857, 23.035], [0.843, 0.932, 24.849], [2.052, 6.942, 16.661], [2.155, 3.457, 16.489], [4.301, 9.708, 21.199], [0.854, 0.546, 19.587], [2.594, 7.328, 24.426], [4.343, 0.932, 24.851], [2.558, 9.744, 19.246], [8.092, 9.645, 17.292], [9.593, 0.606, 23.038], [0.779, 1.599, 14.39], [1.319, 3.59, 12.488], [4.344, 6.182, 24.851], [4.144, 5.621, 19.09], [6.093, 8.578, 22.842], [9.593, 3.329, 22.845], [4.551, 0.649, 17.457], [6.193, 8.43, 20.732], [7.841, 0.345, 18.897], [6.095, 7.327, 24.426], [3.939, 5.908, 17.12], [5.414, 1.321, 13.763], [4.34, 3.373, 24.8], [7.84, 3.374, 24.801], [0.462, 8.043, 16.734], [6.094, 0.605, 23.039], [7.882, 9.757, 21.168], [7.846, 6.182, 24.851], [4.344, -0.508, 23.326], [7.762, 7.294, 20.508], [4.38, 2.001, 21.069], [2.593, 3.328, 22.841], [2.668, 3.05, 20.759], [5.981, 3.321, 20.67], [0.842, -0.507, 23.324], [2.44, 4.492, 19.321], [4.343, 4.743, 23.327], [4.343, 8.622, 24.799], [7.842, -0.506, 23.326], [6.093, 3.327, 22.843], [4.496, 7.272, 20.232], [2.615, 8.401, 20.646], [0.842, 8.623, 24.797], [0.711, 4.653, 21.149], [7.854, 4.026, 21.103], [2.594, 8.577, 22.842], [9.594, 2.078, 24.427], [9.022, 7.874, 17.076], [0.843, 4.743, 23.327], [0.842, 6.182, 24.851], [0.458, 1.627, 17.745], [2.071, 2.289, 13.386], [-0.699, 9.545, 19.158], [3.279, 8.624, 16.687], [0.776, 5.8, 19.54], [5.623, 9.407, 15.224], [5.797, 4.451, 18.95], [5.848, 3.374, 15.699], [0.888, 9.715, 21.214], [2.156, 6.253, 14.81], [9.272, 1.41, 19.964], [8.071, 6.183, 16.885], [3.276, 3.186, 14.272], [7.46, 4.02, 17.226], [2.676, 1.686, 19.283], [8.889, 8.542, 15.148], [0.855, 7.145, 20.949], [0.639, 3.429, 17.282], [6.312, 1.68, 19.57], [-0.312, 4.054, 19.01], [3.192, 1.188, 12.319], [9.708, 9.7, 13.038], [1.175, 6.185, 12.677], [4.347, 5.191, 14.89], [9.28, 0.856, 15.767], [6.036, 9.658, 19.195], [4.148, -0.446, 16.111]]}, "notes_on_the_results": {"known_limit": "Where our DFT code holds a lanthanide's 4f shell in the core, it uses pslibrary's PAW files with an added f projector. That projector was set by agreement with VASP, so a repeat in VASP isn't wholly independent. "}, "run_times": ["melt and quench of 2 cells with the learned potential PET-MAD, 64 runs (170 atoms): 2,180 to 5,684 s each on 4 vCPUs (AMD EPYC, Intel Xeon).", "r²SCAN relaxation in our DFT code, 128 runs (170 atoms): 143 to 1,262 s each on 16 vCPUs (AMD EPYC, Intel Xeon).", "HSE06 single point in our DFT code, 4 runs (170 atoms): 430 to 771 s each on 16 vCPUs (AMD EPYC, Intel Xeon)."]}